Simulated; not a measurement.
{"formula": "MgMnTaO6", "space_group": "P4_2nm", "property": "plasma frequency and Fermi velocity", "method": {"name": "r²SCAN+U (U = 1.7 eV on Mn)", "program": "The DFT code and BoltzTraP2 26.3.1", "known_error": "In our tests on 28 metals, its plasma frequencies missed the measured ones by 13% in the median and were mostly too high, most of all in the magnets Fe and FeSn, at 1.7 and 2.6 times the measured."}, "notes": ["BoltzTraP2 interpolated the bands from 256 irreducible k-points. The sums over the Fermi surface are at 300 K, without spin–orbit coupling. The plasma frequency is Drude's, unscreened. All electrons are taken to have one mean free path λ, which isn't calculated. Correlations that make electrons heavier are left out.", "These figures depend on the U, and this method can leave a real Mott insulator metallic.", "These are the figures of the magnetic order that is given, and can change much with that order.", "The remaining notes are on the crystal's structure and ground state.", "r²SCAN+U can choose the wrong magnetic order, or give one to a crystal that really has none."], "caution": "The crystal's structure or ground state is in some doubt; see the notes after the results.", "values": {"plasma_frequency_eV": 0.74, "rms_fermi_velocity_1e5_m_per_s": 0.83, "resistivity_times_mean_free_path_1e-16_ohm_m2": 84.4, "lowest_plasma_frequency_eV": 0.23, "highest_plasma_frequency_eV": 0.89, "resistivity_times_mean_free_path_along_best_axis_1e-16_ohm_m2": 59.4, "resistivity_times_mean_free_path_along_worst_axis_1e-16_ohm_m2": 545, "spin_polarisation_of_current_percent": 100}, "structure": {"cell": {"a": 4.602, "c": 9.025}, "sites": [["Mg", "2a", 0, 0, 0], ["Mn", "2a", 0, 0, 0.331], ["Ta", "2a", 0, 0, 0.6588], ["O", "4c", 0.1891, 0.1891, 0.4909], ["O", "4c", 0.1993, 0.1993, 0.1795], ["O", "4c", 0.2127, 0.2127, 0.8223]], "relaxed_in": "r²SCAN+U (U = 1.7 eV on Mn)", "starting_structure": "a calculated one from the Alexandria database"}, "ground_state": {"method": "r²SCAN+U", "program": "dft", "energy_above_hull_meV_per_atom": 144, "magnetic_order": "ferromagnetic", "kind_of_order_is_decided_in_this_method": false}, "notes_on_the_results": {"notes": ["The plasma frequency is 0.89 eV in the ab plane and 0.23 along c, with a root mean square of 0.74.", "The resistivity times λ is 59.4 × 10⁻¹⁶ Ω m² in the ab plane and 545 along c, with a harmonic mean of 84.4.", "The mean plasma frequency is 0.74 eV for the majority spin and 0.01 eV for the minority spin, which add in squares. In these sums the two spins have 0.32 and 0.00 states per eV and atom. With one relaxation time, the current's spin polarisation is 100%, in favour of the majority spin.", "The remaining notes are on the crystal's structure and ground state.", "The magnetic order is undecided, since the lowest states are too close to rank with confidence.", "The crystal comes out as a metal with its U, which suits insulators: a U favours moments, and an order of charges or orbitals that would open a gap can be missed."]}, "run_times": {"this_property": ["r²SCAN+U single point with band energies, 5 runs (18 atoms, 512 k-points, spin-polarised): from 41 s (bands at 256 k-points) to 94 s (bands at 320 k-points) on 16 vCPUs (AMD EPYC), summing to 5.2 min.", "BoltzTraP2, band interpolation and Boltzmann transport, 3 runs (18 atoms, 8 bands): from 4 s (50 irreducible k-points) to 5 s (256 irreducible k-points) on 4 vCPUs (AMD EPYC), summing to 13 s.", "Together these used 84 vCPU-minutes."]}}